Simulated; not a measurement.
{"formula": "Sr6YAl(BO3)6", "space_group": "R-3", "property": "Seebeck coefficient against doping and temperature", "of": {"carriers": "holes"}, "method": {"name": "Boltzmann equation at a constant relaxation time, on r²SCAN's bands with spin–orbit coupling", "program": "The DFT code and BoltzTraP2 26.3.1", "known_error": "In our only tests with gaps over 1 eV in r²SCAN, on three oxides and TiCoSb, whose gaps reach 2.2 eV, it fell short of all 14 measured coefficients, typically by a third."}, "notes": ["BoltzTraP2 interpolated the bands from 73 k-points that symmetry leaves distinct, and misses further points near the edges by about 2 meV.", "Each mass is that of one parabolic band with as many holes and the same conductivity or Seebeck coefficient.", "The values without an axis are for grains of all orientations side by side.", "While one sign of carrier conducts, the coefficient depends on how the relaxation time changes with energy, and not on its length. The second set of values has scattering in proportion to the density of states, which in doped crystals missed measurements by more, nearly always falling short, and sometimes had the wrong sign.", "Doping only moves the Fermi level in the static crystal's bands, which is crude at 10²¹ per cm³. Phonon drag and polarons are left out, and whether the crystal can be so doped or so heated isn't calculated.", "The remaining notes are on the crystal's structure and ground state.", "The gap in r²SCAN is typically 20 to 30% too narrow, by our tests."], "caution": "Some of these results are doubtful; see the notes after them.", "values": {"net_doping_per_cm3": [1e+18, 1e+19, 1e+20, 1e+21], "seebeck_coefficient_microvolt_per_K": {"300 K": [791, 592, 394, 195], "600 K": [842, 643, 445, 246], "900 K": [869, 670, 472, 273]}, "seebeck_coefficient_with_scattering_by_density_of_states_microvolt_per_K": {"300 K": [792, 594, 395, 197], "600 K": [850, 652, 453, 255], "900 K": [891, 692, 494, 297]}, "seebeck_coefficient_by_axis_microvolt_per_K": {"a": {"300 K": [810, 612, 413, 216], "600 K": [853, 655, 456, 256], "900 K": [876, 678, 480, 280]}, "c": {"300 K": [769, 570, 372, 169], "600 K": [824, 625, 427, 228], "900 K": [855, 657, 458, 260]}}, "conductivity_over_relaxation_time_1e18_per_ohm_m_s": {"300 K": [0.0014, 0.014, 0.14, 1.2], "600 K": [0.00088, 0.0088, 0.088, 0.83], "900 K": [0.00067, 0.0067, 0.067, 0.64]}, "conductivity_over_relaxation_time_by_axis_1e18_per_ohm_m_s": {"a": {"300 K": [0.0011, 0.011, 0.11, 1.0], "600 K": [0.0008, 0.008, 0.08, 0.77], "900 K": [0.00064, 0.0064, 0.063, 0.61]}, "c": {"300 K": [0.0019, 0.019, 0.19, 1.7], "600 K": [0.001, 0.01, 0.1, 0.95], "900 K": [0.00073, 0.0073, 0.073, 0.69]}}, "fermi_level_below_the_valence_band_top_eV": {"300 K": [-0.2, -0.14, -0.08, -0.02], "600 K": [-0.44, -0.32, -0.2, -0.07], "900 K": [-0.69, -0.51, -0.33, -0.14]}, "conductivity_mass_in_electron_masses": {"300 K": [21, 21, 21, 23], "600 K": [32, 32, 32, 34], "900 K": [42, 42, 42, 44]}, "seebeck_mass_in_electron_masses": {"300 K": [10, 10, 9.9, 9.2], "600 K": [7.4, 7.4, 7.4, 7.1], "900 K": [6.1, 6.1, 6.1, 5.9]}, "highest_power_factor_over_relaxation_time_1e10_W_per_m_K2_s": {"300 K": 4.7, "600 K": 5.0, "900 K": 4.8}, "doping_at_that_power_factor_per_cm3": {"300 K": 1e+21, "600 K": 1e+21, "900 K": 1e+21}, "seebeck_coefficient_at_that_power_factor_microvolt_per_K": {"300 K": 195, "600 K": 246, "900 K": 273}, "gap_of_these_bands_eV": 5.75}, "structure": {"cell": {"a": 12.164, "c": 9.089}, "sites": [["Sr", "18f", 0.042, 0.4725, 0.3045], ["Y", "3a", 0, 0, 0], ["Al", "3b", 0, 0, 0.5], ["B", "18f", 0.0573, 0.1901, 0.244], ["O", "18f", 0.0088, 0.2633, 0.195], ["O", "18f", 0.0312, 0.8701, 0.151], ["O", "18f", 0.0413, 0.1494, 0.3884]], "relaxed_in": "r²SCAN", "starting_structure": "a calculated one from the Materials Cloud three-dimensional crystals database, as copied in the data set Massive Atomic Diversity"}, "ground_state": {"method": "r²SCAN", "program": "dft", "energy_above_hull_meV_per_atom": 0, "magnetic_order": "none"}, "notes_on_the_results": {"notes": ["The holes are so heavy that they may hop rather than move in bands, which the calculation assumes.", "The bands have a gap of 5.75 eV, against a gap of 5.74 eV without spin–orbit coupling.", "Within 0.3 eV of their top, the valence bands have maxima at the zone-boundary point k = (0, 1, 0.5) (one valley), at the zone-boundary point k = (0, 1, 0.5) (one valley, 0.03 eV lower), at Γ (one valley, 0.07 eV lower), at a point near k = (0.5, −0.25, 0.4) (one valley, 0.16 eV lower) and further off at other points. Here k is in the reciprocal axes of the conventional cell. Valleys with a barrier of under 15 meV between them count as one.", "The highest power factor is sought among the dopings of 10¹⁷ to 10²¹ per cm³ that give the coefficient the carriers' own sign, and leave the Fermi level within 0.5 eV of the gap. At 300, 600 and 900 K it is still rising at one of those limits."]}, "run_times": {"this_property": ["r²SCAN+SOC single point with band energies, 3 runs (32 atoms, 3×3×3 k-mesh): from 24 s (bands at 19 k-points) to 67 s (bands at 63 k-points) on 16 vCPUs (AMD EPYC), summing to 2.1 min.", "BoltzTraP2, band interpolation and Boltzmann transport (32 atoms, 23 bands, 73 irreducible k-points): 10 s on 4 vCPUs (AMD EPYC).", "BoltzTraP2, band interpolation and search for valleys (32 atoms, 23 bands, 73 irreducible k-points): 3 s on 4 vCPUs (AMD EPYC).", "Together these used 34 vCPU-minutes."]}}